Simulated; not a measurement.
{"formula": "SrThS3", "space_group": "Pnma", "property": "orbital make-up of the electronic states", "method": {"name": "r²SCAN+rVV10, with Löwdin's projections of the states", "program": "our DFT code", "known_error": "In our tests on 61 crystals, our DFT code and VASP agreed within 0.05 eV on a centre and 1 point on a share nine times in ten, but another choice of orbitals often changes a share by 10 to 60% of itself, and typically moves a centre by 0.1 eV, or by 0.3 for an early metal's d and 0.7 for a metal's p."}, "notes": ["Our DFT code projects the states on free atoms' orbitals, made orthogonal by Löwdin's method, and our own script averages over energy, so counts and shares are approximate.", "A shell's centre is the mean energy of the middle 80% of its filled states, over all its element's atoms, and its marks are the means around their 10% and 90% points. Its count includes its share of the bonds, so a formally empty shell has one too.", "Energies are from the valence-band top, and states are counted down to −12 eV, or −17 for Th 6d and S 3p. A shell may have gaps between its marks, so its centre is a mean and needn't be a level. Weight in a distant band can pull a mark far out, and the centre too.", "The shares of the highest filled and the lowest empty state are means over any states that are degenerate with them. Those within 0.3 eV can differ, since a flatter band nearby can outweigh that state.", "In reality the 5f states of Th are much changed by spin–orbit coupling and by correlation, which are left out, so their figures are only a rough guide.", "The rest of the states lies in shells that aren't named, such as most elements' outer s, or in no orbital, as between the atoms. Most metals' empty p shells aren't projected on, so their neighbours' counts and shares take in part of that weight.", "The empty d shell of Sr is projected on for the shares, and not for the counts.", "The d shells of Sr and Th are wide enough to take in part of the neighbours' states, so their weight in the filled states can be too high.", "The f shell of Th is empty in the free atom, so its count is mixed in from other states, and its weight in the filled states depends much on the projection.", "r²SCAN puts the empty f levels of Th too low, so their share of the lowest empty states can be too high.", "These states are calculated without spin–orbit coupling, which would split Th 5f and Th 6d.", "The remaining notes are on the crystal's structure and ground state.", "The gap in r²SCAN+rVV10 is typically 20 to 30% too narrow, by our tests."], "structure": {"cell": {"a": 7.587, "b": 4.199, "c": 15.846}, "sites": [["Sr", "4c", 0.1297, 0.25, 0.2081], ["Th", "4c", 0.2597, 0.25, 0.9551], ["S", "4c", 0.013, 0.25, 0.4037], ["S", "4c", 0.1612, 0.25, 0.7883], ["S", "4c", 0.3706, 0.25, 0.5566]], "relaxed_in": "r²SCAN+rVV10", "starting_structure": "a calculated one from the Alexandria database"}, "values": {"filled_shells": {"Th 6d": {"electrons_per_atom": 2.3, "centre_eV": null, "lower_mark_eV": null, "upper_mark_eV": -1.2}, "Th 5f": {"electrons_per_atom": 0.6, "centre_eV": -1.41, "lower_mark_eV": -5.1, "upper_mark_eV": -0.4}, "S 3p": {"electrons_per_atom": 4.8, "centre_eV": -1.74, "lower_mark_eV": -3.2, "upper_mark_eV": -0.5}}, "shares_within_0.3_eV_of_the_valence_band_top_percent": {"S 3p": 86, "Th 5f": 7, "Th 6d": 3, "Sr 4d": 2, "the rest": 3}, "shares_within_0.3_eV_of_the_conduction_band_bottom_percent": {"Th 6d": 45, "Th 5f": 22, "Sr 4d": 17, "S 3p": 10, "the rest": 7}, "shares_of_the_highest_filled_state_percent": {"S 3p": 86, "Th 5f": 7, "Th 6d": 3, "Sr 4d": 1, "the rest": 2}, "shares_of_the_lowest_empty_state_percent": {"Th 6d": 44, "Sr 4d": 31, "S 3p": 12, "Th 5f": 5, "the rest": 9}}, "ground_state": {"method": "r²SCAN+rVV10", "program": "our DFT code", "energy_above_hull_meV_per_atom": 25, "magnetic_order": "none"}, "notes_on_the_results": {"notes": ["Part of Th 6d lies far down, among the s bands, which pull its lower mark down to −11.5 eV, and can pull its centre too, which comes out at −3.65 eV, so neither is given as a value."]}, "run_times": {"this_property": ["Our DFT code, r²SCAN+rVV10 single point with density of states, 2 runs (20 atoms, 72 k-points, 416-point k-mesh for the density of states): 73 to 78 s each on 16 vCPUs (Intel Xeon).", "Of these, the runs added for the analysis of the shells (methods run: r²SCAN+rVV10) used 21 vCPU-minutes.", "Of these, the runs added for the analysis of the band edges (methods run: r²SCAN+rVV10) used 19 vCPU-minutes.", "A calculation may also rest on runs that weren't added for it."]}}